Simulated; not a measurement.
{"formula": "Sc6As5Te", "space_group": "C2/m", "property": "electric field gradients and quadrupole couplings", "method": {"name": "r²SCAN", "program": "dft", "known_error": "In our tests on 74 crystals, 83 quadrupole couplings of various elements lay typically 10% from the measured ones, and within 25% four times in five, though small ones can be far off."}, "notes": ["Spin–orbit coupling is left out, which can move the gradients at and beside Te. In our tests it moved some heavy elements' by next to nothing, and Bi's in Bi₂Se₃ by over half."], "caution": "Some of these results are doubtful; see the notes after them.", "structure": {"cell": {"a": 6.796, "b": 11.75, "c": 6.787, "beta": 109.54}, "sites": [["Sc", "4i", 0.2351, 0, 0.7575], ["Sc", "8j", 0.2376, 0.1755, 0.2404], ["As", "2a", 0, 0, 0], ["As", "4g", 0, 0.3384, 0], ["As", "4h", 0, 0.1674, 0.5], ["Te", "2d", 0, 0.5, 0.5]], "relaxed_in": "r²SCAN", "starting_structure": "a calculated one from the Alexandria database"}, "values": {"sites": null}, "ground_state": {"method": "r²SCAN", "program": "dft", "energy_above_hull_meV_per_atom": 14, "magnetic_order": "none"}, "notes_on_the_results": {"notes": ["The gradients are for atoms at rest. Vzz is the tensor's principal value of largest size, in 10²¹ V/m², and η its asymmetry. C_Q is the size of eQVzz/h, for ⁷⁵As, which has spin 3/2 and Q = +311 mb (Stone, IAEA, INDC(NDS)-0833, 2021). A site's number counts its element's sites in the structure's order. None is given as a value, since a gradient at As didn't settle.", "At As1, Vzz = −4.06 towards a neighbouring Sc and η = 0.02, so ⁷⁵As has C_Q = 30.5 MHz and its NQR line at 15.3 MHz.", "At As2, Vzz = +2.38 towards a neighbouring Sc and η = 0.12, so ⁷⁵As has C_Q = 17.9 MHz and its NQR line at 8.98 MHz.", "The gradient at As3 didn't settle, since its Vzz of about +0.16 changes by 0.12 on a coarser mesh of k-points.", "By Löwdin's projections, As1's p orbital along the axis of Vzz holds 1.40 electrons, and the two across it 1.39 each on average; As2's p orbital along the axis of Vzz holds 1.39 electrons, and the two across it 1.40 each on average. These counts move charge from anions to cations, so they compare only between sites with like neighbours, and to about 0.03 electron. In our tests an imbalance of under 0.2 electron followed the gradient poorly.", "Vzz at other sites: Sc1 +0.41, Sc2 +0.41, Te −0.33. Vzz at Te is unsure, since it changes much with the k-points.", "At another element's site that isn't called unsure, a coarser mesh of k-points may change the gradient by up to a quarter, or by 0.04 × 10²¹ V/m² where it is small."]}, "run_times": {"this_property": ["r²SCAN single point with electric field gradients, 2 runs (12 atoms): 13 s (360 k-points) and 22 s (720 k-points) on 16 vCPUs (AMD EPYC).", "r²SCAN single point (12 atoms, 360 k-points): 19 s on 16 vCPUs (AMD EPYC).", "Together these used 14 vCPU-minutes."]}}